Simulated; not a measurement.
{"formula": "Sr2YCu2CrO8", "space_group": "P4/mmm", "property": "magnetic ordering temperature, exchange couplings and magnons", "method": {"name": "r²SCAN linear response, with a classical Monte Carlo", "program": "The DFT code and UppASD 6.0.2"}, "notes": ["The spins are turned slightly, with all the electrons free to relax, and the energy is mapped on E = −Σ J e·e over pairs of unit vectors, so a positive J favours parallel spins.", "The response leaves out the U with which the crystal was relaxed.", "The Curie–Weiss temperature is much rougher than an ordering temperature, and can have the wrong sign where couplings compete.", "A coupling's neighbours are the number of such pairs that an atom of its first site has, on average.", "The remaining notes are on the crystal's structure and ground state.", "In our tests on ten oxides and oxychlorides of divalent Cu, the gap in r²SCAN with a U missed measured ones by 0.4 eV on average, and was from 1.0 too narrow to 0.4 too wide.", "r²SCAN+U can choose the wrong magnetic order, or give one to a crystal that really has none."], "caution": "Some of these results are doubtful; see the notes after them.", "structure": {"cell": {"a": 3.848, "c": 11.027}, "sites": [["Sr", "2g", 0, 0, 0.3221], ["Y", "1a", 0, 0, 0], ["Cu", "2h", 0.5, 0.5, 0.1429], ["Cr", "1d", 0.5, 0.5, 0.5], ["O", "2e", 0, 0.5, 0.5], ["O", "2h", 0.5, 0.5, 0.3412], ["O", "4i", 0, 0.5, 0.1301]], "relaxed_in": "r²SCAN+U (U = 3 eV on Cu and 1 eV on Cr)", "starting_structure": "a calculated one from the Alexandria database"}, "values": {"neel_temperature_K": 283, "mean_field_temperature_K": 444, "curie_weiss_temperature_K": -262, "model_keeps_the_order": true, "magnon_bandwidth_meV": 473, "fastest_magnon_speed_km_per_s": 85, "slowest_magnon_speed_km_per_s": 27, "mean_spins_with_what_they_induce_μB": {"Cu": 0.64, "Cr": 0.95}, "chief_couplings": [{"pair": "Cu–Cu", "distance_Å": 3.15, "neighbours": 1, "spins": "opposed", "J_meV": -3.2}, {"pair": "Cu–Cu", "distance_Å": 3.85, "neighbours": 4, "spins": "opposed", "J_meV": -21.0}, {"pair": "Cu–Cu", "distance_Å": 5.44, "neighbours": 4, "spins": "parallel", "J_meV": 5.9}, {"pair": "Cu–Cu", "distance_Å": 7.7, "neighbours": 4, "spins": "parallel", "J_meV": -3.1}, {"pair": "Cr–Cr", "distance_Å": 3.85, "neighbours": 4, "spins": "opposed", "J_meV": -9.8}, {"pair": "Cu–Cr", "distance_Å": 3.94, "neighbours": 1, "spins": "opposed", "J_meV": -4.0}]}, "ground_state": {"method": "r²SCAN+U", "program": "dft", "energy_above_hull_meV_per_atom": 71, "magnetic_order": "antiferromagnetic"}, "notes_on_the_results": {"notes": ["In this calculation it is an insulator, with a gap of 0.12 eV. That is judged on a k-mesh, between whose points so narrow a gap may close.", "All of one atom's couplings add up to: Cu +117, Cr +39.6 meV. In such a sum each counts as positive where it favours this order. The model fades them out between 7 and 14 Å, and each sum is of the faded ones, though the chief couplings are given whole. In the model, parallel spins lie 83 meV per spin above this order, with the structure held.", "In the model this order is stable against every small turn, so no spiral, canting or other order lies lower.", "Near its ordering temperature its more weakly coupled spins have lost most of their order, which loosens the ties among the rest. So that temperature is from a second Monte Carlo, on a larger sample that is shaped for the stiffness left there. It is only an estimate, and may be the temperature at which the order spreads across one of that sample's layers. In one direction its order has next to no stiffness, since its layers or chains are hardly coupled or since couplings cancel, and a lone layer or chain of such spins never quite orders. So the Monte Carlo's figure is only an estimate: the temperature at which the order spreads across the finite sample that was simulated, or across one of its layers. Whether and where the real crystal orders would depend on its anisotropy and on quantum fluctuations, which are left out.", "The magnons are from linear spin-wave theory without anisotropy. The highest magnons lie above this calculation's gap of about 0.12 eV, though the theory assumes that they lie far below the electrons' own excitations. So their bandwidth may be far too high.", "The response is on a k-mesh of 147 points, with a smearing of 0.05 eV. The DFT code warned that this smearing is too wide for a gap on that mesh, so the couplings may be far from those at 0 K.", "With the same couplings, quantum spins that all had one S would have mean-field and Curie–Weiss temperatures (S + 1)/S times as large as these classical ones. But the model's moments differ in size, and if the real spins do too, no such factor holds.", "For Cr, Mn, Fe and Ni, r²SCAN's couplings are usually too strong (judging by Alaei et al., arXiv:2504.15764). Classical spins order too low, which partly hides that in the temperature.", "On Cu, r²SCAN's magnons are probably too high, as Sr₂CuO₂Cl₂'s are by nearly half.", "The remaining notes are on the crystal's structure and ground state.", "Against the structure on which the magnetic orders were first compared, the lowest one's relaxation strains the crystal by up to 2.6% and shifts atoms by up to 0.09 Å."]}, "run_times": {"this_property": ["r²SCAN single point (28 atoms, 75 k-points, spin-polarised, light settings): 17 s on 16 vCPUs (Intel Xeon).", "r²SCAN single point with exchange couplings (28 atoms, 147 k-points, spin-polarised): 2.8 min on 16 vCPUs (Intel Xeon).", "UppASD, classical Heisenberg Monte Carlo temperature scan with the model's ground state and spin waves (6 spins and 654 couplings per cell, supercells of some thousands of spins): 11 min on 2 vCPUs (AMD EPYC).", "UppASD, classical Heisenberg Monte Carlo temperature scan on a larger sample (a supercell of some tens of thousands of spins): 12 min on 4 vCPUs (Intel Xeon).", "Together these used 2.0 vCPU-hours."]}}